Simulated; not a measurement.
{"formula": "FeTiSbO6", "space_group": "P-31c", "property": "magnetocrystalline anisotropy and orbital moments", "method": {"name": "r²SCAN with spin–orbit coupling, in the projected form, by second variation, without the spins' canting", "program": "dft", "known_error": "On insulators with first-row d³ or high-spin d⁵ ions in our tests, it missed the measured anisotropy by up to 0.35 meV per magnetic atom. On eight of those in the DFT code, second variation missed by up to 0.13 meV, which was half of that crystal's measured value, and gave the wrong sign for one with a tiny anisotropy. r²SCAN has no unique form for spins that can tilt. On 60 random magnets with small cells, in the DFT code but with older PAW data and coarser k-meshes, the spin–orbit part in its multicollinear form, which we trust less, differed from the projected form's by a median of 21%, and had the other sign for 6."}, "notes": ["These values belong to the calculated collinear order, which may well not be the real one, and another order would have others.", "In the calculated order, spins are opposed in all of the Fe–Fe pairs at 4.39 Å and in none at 5.07 Å. The real crystal's pattern can be another.", "The anisotropy is for 0 K, and includes the dipolar energy. We haven't tested the orbital moments against measurements.", "The remaining notes are on the crystal's structure and ground state.", "In our tests on oxides, the gap in r²SCAN with a U missed measured ones by 0.5 eV on average, and was about as often too wide as too narrow.", "r²SCAN+U can choose the wrong magnetic order, or give one to a crystal that really has none."], "caution": "Some of these results are doubtful; see the notes after them.", "values": {"anisotropy_constant_MJ_per_m3": -0.28, "anisotropy_energy_meV_per_magnetic_atom": -0.17, "easy_plane_at_right_angles_to": "c", "direction_is_clear_of_the_known_error": false, "orbital_moments_μB": {"spins along c": {"Fe": 0.014}, "spins along [1 −1 0]": {"Fe": 0.016}}}, "structure": {"cell": {"a": 5.069, "c": 8.771}, "sites": [["Fe", "2b", 0, 0, 0], ["Ti", "2c", "1/3", "2/3", 0.25], ["Sb", "2d", "2/3", "1/3", 0.25], ["O", "12i", 0.003, 0.3426, 0.1297]], "relaxed_in": "r²SCAN+U (U = 2.5 eV on Fe and 1.4 eV on Ti)", "starting_structure": "a calculated one from the Alexandria database"}, "ground_state": {"method": "r²SCAN+U", "program": "dft", "energy_above_hull_meV_per_atom": 109, "magnetic_order": "antiferromagnetic"}, "notes_on_the_results": {"notes": ["Spin–orbit coupling is added to the collinear state by second variation. In r²SCAN the spin moments within atomic spheres are Fe ±4.01, O ±0.08 μB. This calculation leaves out the U, so its moments and gap differ from the ground state's. Without spin–orbit coupling, and on a rough k-mesh, the gap is about 1.9 eV.", "The spins come out lying in the plane at right angles to c. Along c they cost 0.168 meV per magnetic atom more, so K = −0.277 MJ/m³. In our tests on insulators semilocal functionals have missed by as much as this K, so which direction is easiest is in some doubt.", "In meV per magnetic atom, the energy along [1 −1 0] less that along c is made of −0.082 from spin–orbit coupling in second variation and −0.086 from the dipolar fields between the atoms (without a sample's shape). Half the change in each element's spin–orbit energy is Fe −0.064, Ti +0.000, Sb −0.004, O −0.013. That splits what two elements cause together equally between them, and would add up to the first part if second order were exact.", "Orbital moments are means over a site's atoms, projected on orthogonalised (Löwdin) atomic orbitals, in second variation, and positive where parallel to the atom's spin.", "The dipolar part is summed over the spin density of the run without spin–orbit coupling. It leaves out each atom's field on itself, taking an atom to be all the points that lie nearest to it. With touching spheres as the atoms, it would be −0.085 meV per magnetic atom, in place of −0.086.", "In its projected form, r²SCAN sees the spin density only along the direction that is being tested, so a tilt of the spins away from that direction has no exchange field. Symmetry lets the spins cant when they lie along some of these directions. The projected form leaves out the energy of that canting, which can exceed the whole anisotropy, and reverse its sign. Second variation in the multicollinear form, which includes canting but can also give an ion a false anisotropy, above all one of spin ½, would make the whole energy along [1 −1 0] less that along c −0.201 meV per magnetic atom, in place of −0.168.", "The finest k-mesh has 384 points, with a smearing of 0.05 eV. The directions are compared by their free energies at that smearing. The PAW data and the cutoff, of 594 eV, are the defaults of the DFT code.", "The remaining notes are on the crystal's structure and ground state.", "Another structure of this formula, one from the Materials Project in space group P4_2nm, lies 102 meV per atom below the crystal."]}, "run_times": {"this_property": ["r²SCAN single point (18 atoms, 48 k-points, spin-polarised): 15 s on 4 vCPUs (Intel Xeon).", "NumPy and SciPy, dipolar sum over the spin density: 14 s on 4 vCPUs (Intel Xeon).", "r²SCAN single point with force-theorem magnetic anisotropy, continued from the converged state, 2 runs (18 atoms, 48 k-points, 384-point k-mesh for the non-self-consistent bands, spin-polarised): 1.8 to 2.8 min each on 4 vCPUs (Intel Xeon).", "Together these used 20 vCPU-minutes."]}}